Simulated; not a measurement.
{"formula": "Mg2HgZn2Se5", "space_group": "I-4m2", "property": "Seebeck coefficient against doping and temperature", "of": {"carriers": "electrons"}, "method": {"name": "Boltzmann equation at a constant relaxation time, on HSE06's bands with spin–orbit coupling, as our own script fitted them to its levels and r²SCAN's", "program": "The DFT code and BoltzTraP2 26.3.1", "known_error": "In our only tests with gaps over 1 eV in r²SCAN, on three oxides and TiCoSb, whose gaps reach 2.2 eV, it fell short of all 14 measured coefficients, typically by a third. Our checks add no k-points between the lines that a note describes, so a value can occasionally be off by several times what they show, above all where many bands cross near an edge, as in a supercell."}, "notes": ["Each mass is that of one parabolic band with as many electrons and the same conductivity or Seebeck coefficient.", "The values without an axis are for grains of all orientations side by side.", "While one sign of carrier conducts, the coefficient depends on how the relaxation time changes with energy, and not on its length. The second set of values has scattering in proportion to the density of states, which in doped crystals missed measurements by more, nearly always falling short, and sometimes had the wrong sign.", "The highest power factor is sought among the dopings of 10¹⁷ to 10²¹ per cm³ that give the coefficient the carriers' own sign, and leave the Fermi level within 0.5 eV of the gap.", "Doping only moves the Fermi level in the static crystal's bands, which is crude at 10²¹ per cm³. Phonon drag and polarons are left out, and whether the crystal can be so doped or so heated isn't calculated.", "The remaining notes are on the crystal's structure and ground state.", "The gap in r²SCAN+rVV10 is typically 20 to 30% too narrow, by our tests."], "caution": "Some of these results are doubtful; see the notes after them.", "structure": {"cell": {"a": 4.123, "c": 29.506}, "sites": [["Mg", "4e", 0, 0, 0.1987], ["Hg", "2a", 0, 0, 0], ["Zn", "4e", 0, 0, 0.3985], ["Se", "2c", 0, 0.5, 0.25], ["Se", "4f", 0, 0.5, 0.0562], ["Se", "4f", 0, 0.5, 0.6475]], "relaxed_in": "r²SCAN+rVV10", "starting_structure": "a calculated one, made by putting other elements into a structure from the Materials Project or the Crystallography Open Database and relaxing it with the learned potential PET-OMat"}, "values": {"net_doping_per_cm3": [1e+18, 1e+19, 1e+20, 1e+21], "seebeck_coefficient_microvolt_per_K": {"300 K": [-259, -97, -25, null], "600 K": [-350, -167, -48, null], "900 K": [-405, -215, -71, null]}, "seebeck_coefficient_with_scattering_by_density_of_states_microvolt_per_K": {"300 K": [-212, -61, -1, null], "600 K": [-295, -116, -5, null], "900 K": [-345, -156, -16, null]}, "seebeck_coefficient_by_axis_microvolt_per_K": {"a": {"300 K": [-260, -98, -27, null], "600 K": [-351, -168, -55, null], "900 K": [-408, -219, -82, null]}, "c": {"300 K": [-259, -97, -18, null], "600 K": [-347, -163, -29, null], "900 K": [-397, -206, -40, null]}}, "conductivity_over_relaxation_time_1e18_per_ohm_m_s": {"300 K": [0.17, 1.6, 11, null], "600 K": [0.16, 1.5, 10, null], "900 K": [0.14, 1.4, 9.9, null]}, "conductivity_over_relaxation_time_by_axis_1e18_per_ohm_m_s": {"a": {"300 K": [0.18, 1.6, 12, null], "600 K": [0.16, 1.6, 12, null], "900 K": [0.15, 1.4, 11, null]}, "c": {"300 K": [0.16, 1.4, 9.0, null], "600 K": [0.14, 1.3, 8.3, null], "900 K": [0.13, 1.2, 7.4, null]}}, "undoped_seebeck_coefficient_microvolt_per_K": {"900 K": -748}, "undoped_seebeck_coefficient_with_scattering_by_density_of_states_microvolt_per_K": {"900 K": -1009}, "undoped_seebeck_coefficient_by_axis_microvolt_per_K": {"a": {"900 K": -642}, "c": {"900 K": -1050}}, "undoped_conductivity_over_relaxation_time_1e18_per_ohm_m_s": {"900 K": 6.2e-05}, "undoped_conductivity_over_relaxation_time_by_axis_1e18_per_ohm_m_s": {"a": {"900 K": 6.9e-05}, "c": {"900 K": 4.8e-05}}, "undoped_carriers_of_each_sign_per_cm3": {"900 K": 370000000000000.0}, "fermi_level_above_the_conduction_band_bottom_eV": {"300 K": [-0.01, 0.1, 0.39, null], "600 K": [-0.08, 0.07, 0.38, null], "900 K": [-0.17, 0.03, 0.36, null]}, "conductivity_mass_in_electron_masses": {"300 K": [0.17, 0.18, 0.26, null], "600 K": [0.18, 0.19, 0.27, null], "900 K": [0.2, 0.21, 0.29, null]}, "seebeck_mass_in_electron_masses": {"300 K": [0.16, 0.16, 0.18, null], "600 K": [0.16, 0.17, 0.18, null], "900 K": [0.17, 0.17, 0.18, null]}, "highest_power_factor_over_relaxation_time_1e10_W_per_m_K2_s": {"300 K": 1.6, "600 K": 4.2, "900 K": 7.1}, "doping_at_that_power_factor_per_cm3": {"300 K": 5e+18, "600 K": 2e+19, "900 K": 3e+19}, "seebeck_coefficient_at_that_power_factor_microvolt_per_K": {"300 K": -134, "600 K": -138, "900 K": -149}, "gap_of_these_bands_eV": 1.81}, "ground_state": {"method": "r²SCAN+rVV10", "program": "dft", "energy_above_hull_meV_per_atom": 29, "magnetic_order": "none"}, "notes_on_the_results": {"notes": ["The bands are r²SCAN's, corrected by a fit to HSE06's own levels at 36 k-points. Near the edges the fit misses a point that is left out of it by about 2 meV, on average.", "The bands have a gap of 1.81 eV, against a gap of 1.36 eV in r²SCAN with spin–orbit coupling.", "The sums count the calculated bands' states within 1.2 eV of the band edges, with BoltzTraP2's limit on the Fermi function's argument (fd._FD_XMAX) set to 60. For the second set, our script finds the mean squared velocity at each energy in bins of 0.005 meV, on up to eight randomly shifted k-meshes.", "BoltzTraP2 interpolated the bands from 170 k-points that symmetry leaves distinct, and misses further points near the edges by about 1 meV. The crystal's lattice planes lie up to 14.8 Å apart, so each k-point near a band edge was put on a line of 12 across the zone, at right angles to those planes. As a check, the sums were repeated with lines of half as many, and with a Fourier series that is smoother from one line to the next, each time with other random shifts. That changes the given tables of Seebeck coefficients and conductivities by 1% or less, with a coefficient's size taken as at least 86 μV/K and at most 500.", "The undoped values hang on the gap, and the coefficient above all on the assumption that electrons and holes have the same relaxation time. At 900 K they hold only for a perfect crystal, since a real one's defects can outnumber so few carriers. At 300 and 600 K so few carriers cross the gap that they aren't given.", "A null Seebeck coefficient at one doping is where the Fermi level would lie over 0.5 eV beyond the gap, which wasn't calculated."]}, "run_times": {"this_property": ["r²SCAN single point, 2 runs (10 atoms): 16 s (49 k-points) and 40 s (243 k-points) on 4 vCPUs (AMD EPYC).", "r²SCAN single point with band energies, 4 runs (10 atoms, 49 k-points): from 19 s (bands at 6 k-points) to 31 s (bands at 33 k-points) on 4 vCPUs (AMD EPYC), summing to 92 s.", "r²SCAN+SOC single point with band energies, 4 runs (10 atoms, 49 k-points): from 13 s (bands at 7 k-points) to 52 s (bands at 96 k-points) on 16 vCPUs, summing to 2.4 min.", "r²SCAN+SOC single point with band energies, 2 runs (10 atoms, 49 k-points): 46 s (bands at 4 k-points) and 67 s (bands at 6 k-points) on 4 vCPUs (AMD EPYC).", "Gaussian-process model of a hybrid's correction to the bands, 3 runs: 1 s each on 4 vCPUs (AMD EPYC), summing to 3 s.", "HSE06+SOC single point with band energies, 3 runs (10 atoms, 25 k-points, light settings): from 2.2 min (bands at 12 k-points) to 2.9 min (bands at 9 k-points) on 32 vCPUs (AMD EPYC), summing to 7.4 min.", "BoltzTraP2, band interpolation and Boltzmann transport, 3 runs (10 atoms, 12 bands): from 8 s (100 irreducible k-points) to 12 s (170 irreducible k-points) on 4 vCPUs (AMD EPYC), summing to 32 s.", "Together these used 4.9 vCPU-hours."]}}